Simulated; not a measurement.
{"formula": "Mg2Ni", "space_group": "I4/mcm", "property": "plasma frequency and Fermi velocity", "method": {"name": "r²SCAN", "program": "The DFT code and BoltzTraP2 26.3.1", "known_error": "In our tests on 28 metals, its plasma frequencies missed the measured ones by 13% in the median and were mostly too high, most of all in the magnets Fe and FeSn, at 1.7 and 2.6 times the measured."}, "notes": ["The sums over the Fermi surface are at 300 K, without spin–orbit coupling. The plasma frequency is Drude's, unscreened. All electrons are taken to have one mean free path λ, which isn't calculated. Correlations that make electrons heavier are left out."], "caution": "Some of these results are doubtful; see the notes after them.", "structure": {"cell": {"a": 6.174, "c": 5.288}, "sites": [["Mg", "8h", 0.1763, 0.6763, 0], ["Ni", "4a", 0, 0, 0.25]], "relaxed_in": "r²SCAN", "starting_structure": "a calculated one from the Alexandria database"}, "values": {"plasma_frequency_eV": 4.08, "rms_fermi_velocity_1e5_m_per_s": 5.63, "resistivity_times_mean_free_path_1e-16_ohm_m2": 18.0, "lowest_plasma_frequency_eV": 3.24, "highest_plasma_frequency_eV": 4.44, "resistivity_times_mean_free_path_along_best_axis_1e-16_ohm_m2": 15.4, "resistivity_times_mean_free_path_along_worst_axis_1e-16_ohm_m2": 27.1}, "ground_state": {"method": "r²SCAN", "program": "dft", "energy_above_hull_meV_per_atom": 0, "magnetic_order": "none"}, "notes_on_the_results": {"notes": ["The plasma frequency is 4.44 eV in the ab plane and 3.24 along c, with a root mean square of 4.08. On their own k-mesh, these sums have 0.34 states per eV and atom at the Fermi level.", "The resistivity times λ is 15.4 × 10⁻¹⁶ Ω m² in the ab plane and 27.1 along c, with a harmonic mean of 18.0.", "These figures aren't quite converged: between the two densest k-meshes that were used, the lowest, the middle and the highest plasma frequency differ by 0.10, 0.18 and 0.18 eV, and their root mean square by 4%.", "A check of the slopes at some points suggests that the interpolation makes the plasma frequency about 3% too low."]}, "run_times": {"this_property": ["r²SCAN single point with band energies, 7 runs (6 atoms, 8×8×8 k-mesh): from 8 s (bands at 320 k-points) to 15 s (bands at 196 k-points) on 4 vCPUs (AMD EPYC), summing to 85 s.", "r²SCAN single point with band energies, 8 runs (6 atoms, 8×8×8 k-mesh): from 7 s (bands at 480 k-points) to 16 s (bands at 2,281 k-points) on 16 vCPUs (AMD EPYC), summing to 99 s.", "BoltzTraP2, band interpolation and Boltzmann transport, 4 runs (6 atoms, 5 bands): from 8 s (75 irreducible k-points) to 19 s (1,188 irreducible k-points) on 4 vCPUs (AMD EPYC), summing to 52 s.", "BoltzTraP2, band interpolation and Boltzmann transport, 2 runs (6 atoms, 5 bands): 56 s (3,349 irreducible k-points) and 6.6 min (9,126 irreducible k-points) on 32 vCPUs (AMD EPYC).", "Together these used 4.6 vCPU-hours."]}}